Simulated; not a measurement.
{"formula": "SrMg3", "space_group": "Fm-3m", "property": "plasma frequency and Fermi velocity", "method": {"name": "r²SCAN", "program": "The DFT code and BoltzTraP2 26.3.1", "known_error": "In our tests on 28 metals, its plasma frequencies missed the measured ones by 13% in the median and were mostly too high, most of all in the magnets Fe and FeSn, at 1.7 and 2.6 times the measured."}, "notes": ["BoltzTraP2 interpolated the bands from 72 irreducible k-points. The sums over the Fermi surface are at 300 K, without spin–orbit coupling. The plasma frequency is Drude's, unscreened. All electrons are taken to have one mean free path λ, which isn't calculated. Correlations that make electrons heavier are left out."], "caution": "The crystal's structure or ground state is in some doubt; see the notes after the results.", "values": {"plasma_frequency_eV": 4.59, "rms_fermi_velocity_1e5_m_per_s": 6.51, "resistivity_times_mean_free_path_1e-16_ohm_m2": 16.6}, "structure": {"cell": {"a": 7.682}, "sites": [["Sr", "4a", 0, 0, 0], ["Mg", "4b", 0.5, 0.5, 0.5], ["Mg", "8c", 0.25, 0.25, 0.25]], "relaxed_in": "r²SCAN", "starting_structure": "a calculated one from the Alexandria database"}, "ground_state": {"method": "r²SCAN", "program": "dft", "energy_above_hull_meV_per_atom": 77, "magnetic_order": "none"}, "notes_on_the_results": {"notes": ["On their own k-mesh, these sums have 0.54 states per eV and atom at the Fermi level.", "The remaining notes are on the crystal's structure and ground state.", "Another structure of this formula, one from Alexandria in space group R-3m, lies 65 meV per atom below the crystal."]}, "run_times": {"this_property": ["r²SCAN single point with band energies, 3 runs (4 atoms, 7×7×7 k-mesh): from 7 s (bands at 35 k-points) to 8 s (bands at 320 k-points) on 4 vCPUs (Intel Xeon), summing to 23 s.", "BoltzTraP2, band interpolation and Boltzmann transport, 2 runs (4 atoms, 4 bands): 12 s (72 irreducible k-points) and 13 s (35 irreducible k-points) on 4 vCPUs (Intel Xeon).", "Together these used 3.2 vCPU-minutes."]}}